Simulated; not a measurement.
{"formula": "GaSnTaO6", "space_group": "P-31c", "property": "relaxed structure and formation energy", "method": {"name": "r²SCAN", "program": "dft", "known_error": "On oxides and halides in our tests, it missed measured formation enthalpies by 0.07 eV per atom and volumes by 1% on average. Its competing phases and elements may have used any of our builds. Put on one zero, their energies agreed within 0.13 meV per atom in nine of ten, but about one magnetic run in fifty ended in another state."}, "notes": ["A learned potential took the relaxation's first steps, and DFT finished it. No distortion of lower symmetry was looked for, except any that an order of spins or orbitals brings, so the crystal may be unstable against one.", "The values with spin–orbit coupling rest on a further run, with no atom moved. All the others leave it out.", "The hull is built from a list of measured and predicted phases of these elements, in the same method. Most of those were relaxed by a learned potential and then loosely by DFT, which in a few left the potential's cell as it was.", "In our tests the cohesive energies of 22 transition metals missed by 0.4 eV per atom on average, and a compound carries its elements' errors in proportion.", "Our list of phases has no other structure of this formula, so none was compared.", "In a wide-gap oxide of Ti, V, Nb, Ta, Mo or W, the gap in r²SCAN is typically 0 to 15% below the measured edge of absorption, by our tests."], "values": {"formation_energy_eV_per_atom": -2.331, "energy_above_hull_meV_per_atom": 83, "cohesive_energy_eV_per_atom": 5.79, "band_gap_eV": 3.48, "gap_is_direct": false, "least_direct_gap_eV": 3.65, "density_g_per_cm3": 7.75, "volume_Å3_per_atom": 11.08, "magnetic_order": "none", "formation_energy_with_spin_orbit_eV_per_atom": -2.327, "band_gap_with_spin_orbit_eV": 3.48, "least_direct_gap_with_spin_orbit_eV": 3.65, "dimensions_of_bonding": 3, "is_polar": false, "nearest_neighbours_Å": {"Ga–O": 1.98, "Ta–O": 1.98, "Sn–O": 2.09}, "neighbours": {"Ga": "6 O at 1.98 Å [GaO₆ octahedron, angles 85 to 94°]", "Sn": "6 O at 2.09 Å [SnO₆ octahedron]", "Ta": "6 O at 1.98 Å [TaO₆ octahedron, angles 85 to 94°]", "O": "1 Ta at 1.98 Å, 1 Ga at 1.98 Å and 1 Sn at 2.09 Å"}, "shortest_distances_of_other_pairs_Å": {"Ga–Ta": 2.92, "Ga–Sn": 3.69, "Sn–Ta": 3.69}, "lowest_mixture_of_other_formulas": [{"formula": "GaTaO4", "space_group": "P2/c", "share_of_atoms": 0.667, "formation_energy_eV_per_atom": -2.687, "structure_is_by_analogy": true}, {"formula": "SnO2", "space_group": "P4_2/mnm", "share_of_atoms": 0.333, "formation_energy_eV_per_atom": -1.869, "structure_is_from": "the Materials Project"}], "energy_above_that_mixture_meV_per_atom": 83}, "structure": {"cell": {"a": 5.062, "c": 8.985}, "sites": [["Ga", "2c", "1/3", "2/3", 0.25], ["Sn", "2b", 0, 0, 0], ["Ta", "2d", "2/3", "1/3", 0.25], ["O", "12i", 0.0005, 0.3407, 0.6309]], "relaxed_in": "r²SCAN", "before_relaxation": {"source": "a calculated one from the Alexandria database", "space_group": "P-31c", "cell": {"a": 5.128, "c": 9.098}, "sites": [["Ga", "2c", "1/3", "2/3", 0.25], ["Sn", "2b", 0, 0, 0], ["Ta", "2d", "2/3", "1/3", 0.25], ["O", "12i", 0.002, 0.3422, 0.631]]}}, "notes_on_the_results": {"notes": ["Through its 6 O, Ga shares edges with 3 Ta, and corners with 6 Sn. Through its 6 O, Sn shares corners with 6 Ga and 6 Ta. Through its 6 O, Ta shares edges with 3 Ga, and corners with 6 Sn.", "The formation energy is relative to α-Ga, grey Sn, bcc Ta and O₂ molecules.", "No moments survive from a start with parallel spins.", "The band gap is indirect, from Γ to a point near k = (0.33, 0.33, 0.38). The least direct gap lies at Γ. Here k is in the reciprocal axes of the conventional cell."]}, "run_times": {"relaxation_and_ground_state": ["The learned potential PET-MAD, first guess at the structure, which DFT may not use (18 atoms): 17 s on 4 vCPUs (AMD EPYC).", "r²SCAN single point, 3 runs (18 atoms): from 7 s (48 k-points) to 19 s (320 k-points) on 4 vCPUs (AMD EPYC), summing to 36 s.", "r²SCAN relaxation (18 atoms, 48 k-points, 5 steps): 12 s on 4 vCPUs (AMD EPYC).", "r²SCAN single point with band energies, 3 runs (18 atoms, 48 k-points): from 11 s (bands at 51 k-points) to 14 s (bands at 21 k-points) on 4 vCPUs (AMD EPYC), summing to 38 s.", "r²SCAN+SOC single point with band energies (18 atoms, 48 k-points, bands at 10 k-points): 10 s on 16 vCPUs (AMD EPYC).", "Together these used 9.5 vCPU-minutes."]}}